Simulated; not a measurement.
{"material": "ZrH2", "space_group": "I4/mmm (139)", "method": "Plane-wave PAW DFT in our DFT code, on a perfect, fully ordered crystal, which may really be disordered, or stable only at another pressure or temperature. The main method, r²SCAN, relaxed it at 0 K within its space group, and searched its primitive cell for a lower electronic or magnetic state. Its Fermi surface is in r²SCAN, PBEsol, LAK (the meta-GGA of Lebeda, Aschebrock and Kümmel), HSE06 and r²SCAN with spin–orbit coupling, all from that structure and any moments, with no further search. Spin–orbit coupling is left out unless it's named. The interpolated bands were cut into sheets at a row of energies, for a thermal mean at 295 K, and Chambers's formula was summed over the electrons' semiclassical orbits on them, without magnetic breakdown. Except in any section on phonons, the scattering isn't calculated. Every state is assumed to have either the same mean free path λ or the same relaxation time, whose size then cancels from the weak-field Hall coefficient.", "definitions": "The Hall tensor R is that of E = (R B) × J, and is negative for electrons. Its mean is a third of its trace. The Hall density is 1/|eR|, from that mean, and counts the carriers only for a single round pocket. ρλ is the resistivity times an equal path, and its mean is that of the mean conductivity. The Hall mobility is the size of the mean R over the mean resistivity, so in an anisotropic metal it mixes directions. It's left out where the anisotropy is extreme, or puts it above the mobility for every choice of axes. The ballistic conductance is per area of the named plane. x lies along a, y in the plane of a and b, and z at right angles to both.", "tests": "Our tests, as shares of a Hall tensor's largest component (or of 0.5e-10 m³/C, if that is more), for assumed scattering: in the main method, finer meshes and sheets moved about 4,000 metals' tensors at 0 K by a median 0.3%, about one in 100 by over 10%, and the worst by 56%. Our own sum over the triangles stands in for the orbits where the usual sheets failed, where ρλ differs over tenfold between directions, or where the tensors at 0 and 295 K lie very far apart. In PBEsol, VASP with BoltzTraP2 repeated 131 cells of up to 8 atoms within a median 2.5% for equal paths and 5% for equal times, though a tenth were over about 20% off, and the worst 73%. The finer settings moved the mean transverse magnetoresistance at 100 T nm by a median 0.3% of itself and up to 20%, where it's over 0.001%. HSE06's k-mesh is twice as coarse as the others', and neither it nor the phonons' meshes were tested.", "lab_check": "Our Hall coefficients missed their lab check, which was fixed beforehand for equal paths. In 15 nonmagnetic compounds at room temperature, two of them silicides and none an aluminide, the main method's differed from the measured ones by a median 59%, with one sign wrong, and 5 of 14 elements' signs were wrong too. For equal times the compounds' differed by 57%, with no sign wrong. With the phonons' own scattering they differed by 39%, with no sign wrong, in the 14 that gave a value. Most of the measurements are of films or were read off figures, and three doubtful ones were left out. Other studies of three of our worst misses, which we looked for only afterwards, differ from those used by up to tenfold and lie nearer to ours, so these figures may overstate our errors up to twofold.", "series": ["The H–Zr system: Hall coefficients", "Crystals in I4/mmm with 2 H and 1 X in the primitive cell: Hall coefficients"], "doubts": ["Some of these results are doubtful; see the notes after them."], "with_the_phonons'_scattering": {"method": "The linearised Boltzmann equation was solved at 295 K, at each functional's own 0 K lattice and without spin–orbit coupling, with harmonic phonons and their couplings from density-functional perturbation theory. It leaves out thermal expansion, anharmonicity, defects and all other scattering. The mean free path is ρλ over the resistivity, averaged over three axes.", "by_method": {"r²SCAN": {"Hall_coefficient_1e-10_m3_C": {"field along a": -5.62, "field along c": -12.9, "mean": -8.04}, "resistivity_uohm_cm": {"along a": 14.9, "along c": 14.7, "mean": 14.9}, "mean_free_path_nm": 13.0, "Hall_mobility_cm2_V_s": 54.0, "cell_lengths_A": [3.521, 3.521, 4.433]}, "PBEsol": {"Hall_coefficient_1e-10_m3_C": {"field along a": -5.43, "field along c": -12.9, "mean": -7.9}, "resistivity_uohm_cm": {"along a": 13.0, "along c": 12.3, "mean": 12.8}, "mean_free_path_nm": 15.0, "Hall_mobility_cm2_V_s": 62.0, "cell_lengths_A": [3.514, 3.514, 4.341]}, "RPBE": {"Hall_coefficient_1e-10_m3_C": {"field along a": -5.56, "field along c": -13.0, "mean": -8.03}, "resistivity_uohm_cm": {"along a": 15.9, "along c": 15.1, "mean": 15.6}, "mean_free_path_nm": 12.5, "Hall_mobility_cm2_V_s": 51.0, "cell_lengths_A": [3.551, 3.551, 4.454]}}, "the_resistivity's_lab_check": "This method missed its lab check. At room temperature the main method differed from the measured phonon-limited resistivities of 10 compounds by a factor of 1.6 on average (7 too low). Studies of one compound can differ by 70%. It differed from 16 less certain values, most of which include defects' resistance, by a factor of 1.9 on average (15 too low)."}, "Hall_coefficient_at_295_K_for_assumed_scattering_1e-10_m3_C": {"r²SCAN": {"equal_mean_free_paths": {"field along a": -1.27, "field along c": -9.02, "mean": -3.85}, "equal_relaxation_times": {"field along a": -4.52, "field along c": -12.1, "mean": -7.03}}, "PBEsol": {"equal_mean_free_paths": {"field along a": -1.47, "field along c": -8.51, "mean": -3.81}, "equal_relaxation_times": {"field along a": -4.24, "field along c": -11.5, "mean": -6.67}}, "LAK": {"equal_mean_free_paths": {"field along a": -1.44, "field along c": -8.92, "mean": -3.93}, "equal_relaxation_times": {"field along a": -5.0, "field along c": -11.8, "mean": -7.28}}, "HSE06": {"equal_mean_free_paths": {"field along a": -1.47, "field along c": -9.42, "mean": -4.12}, "equal_relaxation_times": {"field along a": -5.08, "field along c": -12.4, "mean": -7.53}}, "r²SCAN with spin–orbit coupling": {"equal_mean_free_paths": {"field along a": -1.23, "field along c": -9.4, "mean": -3.95}, "equal_relaxation_times": {"field along a": -4.65, "field along c": -12.7, "mean": -7.33}}}, "its_mean_for_equal_paths": {"sign": "All 5 methods with a value have it negative, though they share that assumption.", "range_across_methods_1e-10_m3_C": 0.31, "as_percent_of_their_mean_size": 7.9}, "from_that_mean": {"r²SCAN": {"sign": "as of electrons", "Hall_density_1e22_per_cm3": 1.62, "Hall_density_per_atom": 0.148, "Hall_mobility_for_each_nm_of_path_cm2_V_s": 1.99}, "PBEsol": {"sign": "as of electrons", "Hall_density_1e22_per_cm3": 1.64, "Hall_density_per_atom": 0.15, "Hall_mobility_for_each_nm_of_path_cm2_V_s": 2.01}, "LAK": {"sign": "as of electrons", "Hall_density_1e22_per_cm3": 1.59, "Hall_density_per_atom": 0.145, "Hall_mobility_for_each_nm_of_path_cm2_V_s": 2.05}, "HSE06": {"sign": "as of electrons", "Hall_density_1e22_per_cm3": 1.52, "Hall_density_per_atom": 0.139, "Hall_mobility_for_each_nm_of_path_cm2_V_s": 2.12}, "r²SCAN with spin–orbit coupling": {"sign": "as of electrons", "Hall_density_1e22_per_cm3": 1.58, "Hall_density_per_atom": 0.145, "Hall_mobility_for_each_nm_of_path_cm2_V_s": 2.0}}, "by_band_in_r²SCAN_for_equal_paths": {"about": "The bands near the Fermi level, upwards in energy, but for those with next to no part. Two that a screw axis sticks together on a face of the zone count as one.", "bands": [{"percent_of_the_conductivity": 46.2, "part_of_the_mean_Hall_coefficient_1e-10_m3_C": 6.78}, {"percent_of_the_conductivity": 53.8, "part_of_the_mean_Hall_coefficient_1e-10_m3_C": -10.6}]}, "magnetoresistance": {"about": "The rise of the resistivity in a field, in % and to no finer than 0.001, for equal paths. It depends only on the field times the path. A mean is over fields and currents along x, y and z. These values have no lab check.", "transverse_mean": {"r²SCAN": {"100 T nm": 1.6, "1000 T nm": 72.0}, "PBEsol": {"100 T nm": 1.6, "1000 T nm": 71.0}, "LAK": {"100 T nm": 1.6, "1000 T nm": 71.0}, "HSE06": {"100 T nm": 1.6, "1000 T nm": 72.0}, "r²SCAN with spin–orbit coupling": {"100 T nm": 1.5, "1000 T nm": 72.0}}, "longitudinal_mean": {"r²SCAN": {"100 T nm": 0.89, "1000 T nm": 25.0}, "PBEsol": {"100 T nm": 0.89, "1000 T nm": 24.0}, "LAK": {"100 T nm": 0.85, "1000 T nm": 25.0}, "HSE06": {"100 T nm": 0.84, "1000 T nm": 25.0}, "r²SCAN with spin–orbit coupling": {"100 T nm": 0.75, "1000 T nm": 24.0}}, "in_r²SCAN_at_100_T_nm": {"field along x": {"current along x": 0.9, "current along y": 2.0, "current along z": 1.7}, "field along y": {"current along x": 2.0, "current along y": 0.9, "current along z": 1.7}, "field along z": {"current along x": 1.1, "current along y": 1.1, "current along z": 0.89}}}, "Fermi_surface": {"r²SCAN": {"rho_lambda_1e-16_ohm_m2": {"along a": 19.9, "along c": 18.3, "mean": 19.3}, "mean_speed_1e5_m_s": 5.51, "ballistic_conductance_1e15_S_m2": {"(001)": 0.398, "(100)": 0.386, "(110)": 0.369, "(101)": 0.391, "(111)": 0.384}}, "PBEsol": {"rho_lambda_1e-16_ohm_m2": {"along a": 19.7, "along c": 17.6, "mean": 18.9}, "mean_speed_1e5_m_s": 5.06, "ballistic_conductance_1e15_S_m2": {"(001)": 0.412, "(100)": 0.392, "(110)": 0.377, "(101)": 0.399, "(111)": 0.391}}, "LAK": {"rho_lambda_1e-16_ohm_m2": {"along a": 19.6, "along c": 18.3, "mean": 19.1}, "mean_speed_1e5_m_s": 5.61, "ballistic_conductance_1e15_S_m2": {"(001)": 0.399, "(100)": 0.392, "(110)": 0.374, "(101)": 0.395, "(111)": 0.388}}, "HSE06": {"rho_lambda_1e-16_ohm_m2": {"along a": 20.0, "along c": 18.4, "mean": 19.4}, "mean_speed_1e5_m_s": 6.42, "ballistic_conductance_1e15_S_m2": {"(001)": 0.396, "(100)": 0.385, "(110)": 0.366, "(101)": 0.389, "(111)": 0.382}}, "r²SCAN with spin–orbit coupling": {"rho_lambda_1e-16_ohm_m2": {"along a": 20.4, "along c": 18.7, "mean": 19.8}, "mean_speed_1e5_m_s": 5.43, "ballistic_conductance_1e15_S_m2": {"(001)": 0.39, "(100)": 0.377, "(110)": 0.36, "(101)": 0.382, "(111)": 0.376}}}, "at_0_K": {"Hall_coefficient_1e-10_m3_C": {"r²SCAN": {"equal_mean_free_paths": {"field along a": -1.27, "field along c": -9.12, "mean": -3.89}, "equal_relaxation_times": {"field along a": -4.55, "field along c": -12.2, "mean": -7.1}}}, "largest_change_of_a_component_with_finer_meshes_and_sheets_in_r²SCAN": {"equal_mean_free_paths": {"1e-10_m3_C": 0.002, "percent_of_the_largest_component": 0.0}, "equal_relaxation_times": {"1e-10_m3_C": 0.007, "percent_of_the_largest_component": 0.1}}}, "copper_calculated_likewise": {"Hall_coefficient_at_295_K_1e-10_m3_C": {"with_the_phonons'_scattering": {"r²SCAN": -0.399, "PBEsol": -0.389, "RPBE": -0.477}, "equal_mean_free_paths": {"r²SCAN": -0.357, "PBEsol": -0.358, "LAK": -0.35, "HSE06": -0.375}, "equal_relaxation_times": {"r²SCAN": -0.452, "PBEsol": -0.453, "LAK": -0.444, "HSE06": -0.472}}, "transverse_magnetoresistance_at_100_T_nm_percent": {"r²SCAN": 0.027, "PBEsol": 0.027, "LAK": 0.027, "HSE06": 0.028}}, "structure_in_r²SCAN": {"conventional_cell": {"lengths_A": [3.521, 3.521, 4.433], "angles_deg": [90.0, 90.0, 90.0]}, "primitive_vectors_A": [[-1.7605, 1.7605, 2.2165], [1.7605, -1.7605, 2.2165], [1.7605, 1.7605, -2.2165]], "fractional_sites": [["Zr", 0.0, 0.0, 0.0], ["H", 0.75, 0.25, 0.5], ["H", 0.25, 0.75, 0.5]]}, "notes_on_the_results": {"doubts": ["In r²SCAN its bands' parts of the mean Hall coefficient for equal paths nearly cancel, so unequal scattering could change even its sign."]}, "run_times": ["r²SCAN relaxation of the crystal, with a search for lower electronic states, in our DFT code (3 atoms): 67 s on 32 vCPUs (AMD EPYC).", "r²SCAN Fermi sheets at 295 K, with their orbits in a magnetic field, in our DFT code (3 atoms): 226 s on 16 vCPUs (Intel Xeon).", "r²SCAN Fermi sheets at 0 K, with their orbits in a magnetic field, in our DFT code, 2 runs (3 atoms): 17 to 29 s each on 16 vCPUs (AMD EPYC, Intel Xeon).", "PBEsol Fermi sheets at 295 K, with their orbits in a magnetic field, in our DFT code (3 atoms): 101 s on 16 vCPUs (Intel Xeon).", "LAK Fermi sheets at 295 K, with their orbits in a magnetic field, in our DFT code (3 atoms): 159 s on 16 vCPUs (Intel Xeon).", "HSE06 Fermi sheets at 295 K, with their orbits in a magnetic field, in our DFT code (3 atoms): 72 s on 16 vCPUs (AMD EPYC).", "r²SCAN with spin–orbit coupling Fermi sheets at 295 K, with their orbits in a magnetic field, in our DFT code (3 atoms): 59 s on 16 vCPUs (AMD EPYC).", "r²SCAN phonons and their Hall coefficient, in our DFT code (3 atoms): 683 s on 32 vCPUs (Intel Xeon).", "PBEsol relaxation of the crystal, with a search for lower electronic states, in our DFT code (3 atoms): 61 s on 32 vCPUs (AMD EPYC).", "PBEsol phonons and their Hall coefficient, in our DFT code (3 atoms): 399 s on 32 vCPUs (AMD EPYC).", "RPBE relaxation of the crystal, with a search for lower electronic states, in our DFT code (3 atoms): 138 s on 32 vCPUs (Intel Xeon).", "RPBE phonons and their Hall coefficient, in our DFT code (3 atoms): 776 s on 32 vCPUs (Intel Xeon)."]}